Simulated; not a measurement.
{"formula": "Mg30CoAlO32", "space_group": "P4/mmm", "property": "Bader charges", "method": {"name": "r²SCAN+U (U = 2.3 eV on Co), with Bader's analysis of the density", "program": "our DFT code", "known_error": "In our tests on over 100 crystals, our DFT code's and VASP's mean charges of an element differed by 0.01 e in the median, and by about 0.3 e at most, in perchlorates, where our DFT code's match a calculation with all the electrons."}, "notes": ["A Bader charge is not an oxidation state: in a salt it's usually smaller, and in an alloy it also counts how the atoms share the space.", "Our own script averages the atoms' charges, and gives any maximum of the density on a bond between two like atoms of a non-metal or metalloid to those atoms.", "The remaining notes are on the crystal's structure and ground state.", "In our tests on oxides, the gap in r²SCAN with a U missed measured ones by 0.5 eV on average, and was about as often too wide as too narrow.", "r²SCAN+U can choose the wrong magnetic order, or give one to a crystal that really has none."], "caution": "The crystal's structure or ground state is in some doubt; see the notes after the results.", "values": {"mean_charges_e": {"Mg": 1.74, "Co": 0.69, "Al": 2.58, "O": -1.74}, "mean_basin_volumes_Å3": {"Mg": 4.4, "Co": 10.9, "Al": 3.3, "O": 13.9}}, "structure": {"cell": {"a": 8.405, "c": 8.402}, "sites": [["Mg", "1a", 0, 0, 0], ["Mg", "1c", 0.5, 0.5, 0], ["Mg", "2e", 0, 0.5, 0.5], ["Mg", "2f", 0, 0.5, 0], ["Mg", "4j", 0.2488, 0.2488, 0], ["Mg", "4k", 0.2462, 0.2462, 0.5], ["Mg", "8s", 0.2468, 0, 0.2523], ["Mg", "8t", 0.2484, 0.5, 0.2499], ["Co", "1b", 0, 0, 0.5], ["Al", "1d", 0.5, 0.5, 0.5], ["O", "2g", 0, 0, 0.2384], ["O", "2h", 0.5, 0.5, 0.2638], ["O", "4i", 0, 0.5, 0.2505], ["O", "4l", 0.2527, 0, 0], ["O", "4m", 0.2647, 0, 0.5], ["O", "4n", 0.2532, 0.5, 0], ["O", "4o", 0.267, 0.5, 0.5], ["O", "8r", 0.2506, 0.2506, 0.2506]], "relaxed_in": "r²SCAN+U (U = 2.3 eV on Co)", "starting_structure": "a calculated one from the Materials Project"}, "ground_state": {"method": "r²SCAN+U", "program": "our DFT code", "energy_above_hull_meV_per_atom": 32, "magnetic_order": "ferromagnetic", "kind_of_order_is_decided_in_this_method": false}, "notes_on_the_results": {"notes": ["The remaining notes are on the crystal's structure and ground state.", "The lowest calculated mixture of competing phases rests on the fitted energy of Co, with which that metal's compounds are usually off by 0.1 eV for each of its atoms, and seldom by over 0.3. Alloys and other metal-rich compounds of Co are left out in r²SCAN+U, and one of them might lower the mixture.", "The magnetic order is undecided, since the lowest states are too close to rank with confidence. The spins lie 8.4 Å or more apart and hardly couple, so they would be paramagnetic at all but the lowest temperatures."]}, "run_times": {"this_property": ["Our DFT code, r²SCAN+U single point with Bader charges (64 atoms, 128 k-points, spin-polarised): 4.4 min on 16 vCPUs (Intel Xeon)."]}}